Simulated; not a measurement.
{"formula": "Pt5InBi", "space_group": "P4/mmm", "property": "optical response and colour of a metal", "method": {"name": "r²SCAN", "program": "dft", "known_error": "In our tests on 21 metals, its reflectance near 633 nm missed the measured one by 4 percentage points in the median, but by 19 to 28 in copper, TiN and AuAl₂, and in an earlier test by 38 in VN."}, "notes": ["The spectrum is that of independent particles, without local fields or spin–orbit coupling. The free electrons' damping isn't calculated, but taken as 0.1 eV. The transitions between bands are smeared by 0.1 eV, and their lifetimes, which would smooth peaks and dips, are left out.", "A reflectance is a flat surface's at normal incidence, and the colour is that of its mirror reflection in daylight. They and ε are means over polarisations. The film is free-standing and has that mean ε, and the sunlight is AM1.5G. The sphere is far smaller than the wavelength, and a value for a range is a mean over photon energy.", "The lowest plasmon is taken as the first energy at which ε₁ rises through zero with an ε₂ under 2, or under 5 if that zero is sharp. The strongest peak of energy loss can lie far higher. Over 8 eV ε₁ often grazes zero, so the plasmon can be many eV wide, and another zero could have counted. Its energy hasn't been tested against measurement."], "values": {"unscreened_plasma_energy_of_free_electrons_eV": 3.31, "least_unscreened_plasma_energy_over_polarisations_eV": 3.17, "polarisation_of_plasmon_and_onset": "along c", "lowest_plasmon_eV": 21.35, "interband_onset_eV": null, "reflectance_percent": {"450 nm": 60, "550 nm": 66, "633 nm": 67, "650 nm": 67}, "permittivity_at_633_nm": {"ε1": -9.4, "ε2": 31}, "interband_ε2": {"0.5 eV": 79, "0.75 eV": 59, "1 eV": 73, "1.25 eV": 50, "1.5 eV": 39, "2 eV": 30, "3 eV": 12, "5 eV": 6.2}, "plasmonic_quality_−ε1/ε2_at_633_nm": 0.3, "colour_CIELAB": {"L*": 85, "a*": -2, "b*": 5, "C*": 5}, "sunlight_absorbed_by_an_opaque_piece_percent": 34, "daylight_through_a_10_nm_film_percent": 16, "width_of_hyperbolic_range_eV": 0.0, "absorption_of_a_small_sphere_in_water_um2_per_um3": {"400 to 700 nm": 14, "700 to 1350 nm": 3.0}, "mean_interband_ε2_from_800_to_2500_nm": 59}, "structure": {"cell": {"a": 4.022, "c": 7.87}, "sites": [["Pt", "1a", 0, 0, 0], ["Pt", "4i", 0, 0.5, 0.2524], ["In", "1c", 0.5, 0.5, 0], ["Bi", "1b", 0, 0, 0.5]], "relaxed_in": "r²SCAN", "starting_structure": "a calculated one from the Alexandria database"}, "ground_state": {"method": "r²SCAN", "program": "dft", "energy_above_hull_meV_per_atom": 56, "magnetic_order": "none"}, "notes_on_the_results": {"notes": ["The free electrons' plasma energy is 3.31 eV (3.2 across c and 3.6 along c). The plasmon is given for light polarised along c, where the crystal conducts best. That polarisation's ε₁ first rises through zero at 0.30 eV, but with an ε₂ of 120 that is too damped to count as a plasmon. The lowest zero that is sharp, or has little loss, is the plasmon at 21.35 eV.", "Up to 8 eV, the mean ε₂ of the transitions between bands has local peaks of 80 at 0.5 eV and 75 at 1.0 eV. For light polarised along c, the ε₂ of the transitions between bands is already over 1 at 0.3 eV, the lowest energy that is looked at, so no onset is given. A clear window, in which it stays under 1 just above the plasmon, is looked for only where the plasmon lies under 5 eV.", "At 633 nm, depending on the polarisation, it reflects 65% across c and 71% along c, a contrast of 6 points.", "The absorption of a small sphere of it in water has no strong, clear peak between 0.5 and 5 eV, but rises to 67 μm² per μm³ by 5 eV. The sphere's plasmon needs ε₁ near −3.5 and a small ε₂.", "From 5.20 eV to 6.12 eV, ε₁ is negative for one polarisation and positive for another, and that is the widest of several such stretches. But to count as hyperbolic it has to be larger in size than ε₂ in both, and no such range is 0.05 eV wide. Within that stretch it comes nearest at 5.71 eV, where ε is −0.76 + 6.2i across c and 0.74 + 5.8i along c."]}, "run_times": {"this_property": ["r²SCAN single point with independent-particle optics (7 atoms, 486 k-points, 124 bands, k·p interpolation between the k-points): 96 s on 4 vCPUs (AMD EPYC)."]}}